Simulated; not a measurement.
{"property": "local vibrational modes of a defect", "host": "bulk hexagonal BN", "formula": "BN", "defect": "C on a site of B paired with C on a site of N", "symbol": "C_B–C_N", "charge": "-1", "space_group_of_the_host": "P6_3/mmc", "series": ["Local modes of C on a site of B paired with another defect, in bulk hexagonal BN", "Local modes of C_B–C_N in bulk hexagonal BN, by charge", "Local modes of C_B–C_N(-1) across hosts"], "method": "Every value is calculated by DFT, and not measured, in the plane-wave PAW program VASP 6.6.1, and is in the meta-GGA r²SCAN unless it's under another method's name. The cell has 96 sites, on the measured lattice (Wyckoff, Crystal Structures, volume 1, 1963), with one mean-value k-point, a cutoff of 500 eV and the PAW files B_GW, C_GW_new and N_GW_new. Its charge has a uniform background, and its forces no correction for that. Each run began with a rough one in PBEsol, from neutral atoms, whose mismatch in charge can set off a BRMIX warning there. The form and spin that it starts from were the lowest at this charge in HSE06, in a search of many sites, shapes and spins in our DFT code, on an earlier build, in which this charge is stable for some Fermi levels. That leaves out states whose carrier spreads into the host's bands. Such a search misses a lower form in about 4% of cases. r²SCAN relaxed that start, and moved each light atom (C#2 and C#1) by ±0.02 Å along three axes. The other force constants began as the perfect supercell's in r²SCAN, with guessed springs for new bonds. Those that a local mode needs were then calculated, by further moves along it, until at least 95% of it lay along calculated moves. That analysis is by our own code. To compare methods, the screened hybrid HSE06 and the GGAs PBEsol and RPBE were each set to relax the defect in that cell, and to move one light atom there along its stiffest axis. All keep that one lattice. Each method's own would change its values. There is no dispersion term, spin–orbit coupling, temperature or zero-point expansion of the lattice.", "lab_check": "For modes of heavier atoms, r²SCAN passed a check against 45 measured lines in semiconductors, with none in an oxide. It found no mode for one. Its harmonic values of the rest were 2.0% off on average and 9% at worst, and its changes between defects in one host were 8% off, with the right sign in 269 of the 270 that were over 3%. HSE06 was about 2% off, and PBEsol and RPBE 3 to 4% too low. Over both H and heavier atoms, 45 isotope shifts were 4.6% off. Most of the measured lines were read in abstracts, reviews and tables, and no mode in a gap of the host's bands was among them.", "known_error": "In 95 defects in oxides, nitrides and other crystals with wide gaps, a cell of about twice this size changed local modes by 0.5% on average and 2.6% at most, but for one that relaxed otherwise. A 2×2×2 k-mesh changed those of about 120 defects by 0.2% on average and 3% at most. Harder PAW files at 950 eV changed 115 defects' modes by 0.5% on average and 7% at most. Moving every atom changed three defects' by at most 0.2%. A mode near a band's edge can count as local in one cell and not in another, and one can be missed if it's weakly localised, above all in a gap, or if it lies mostly on a displaced neighbour. Under 1,000 cm⁻¹ HSE06's values, which come from its forces, are now and then rough. ", "definitions": "A local mode here lies outside the perfect crystal's phonon bands (over 1% above their top, or in a gap and 2.5% clear of them), and has at least 30% of its kinetic energy on the light atoms and their neighbours. The defect's other atoms may have modes of their own, which are given apart, and only where they were calculated and lie over 2% above the bands. The point group is that of the atoms within about 3 Å of the defect, to 0.05 Å. Modes that it makes degenerate are given as one, at their mean, since the cell's shape and its k-points can split them, and can lower the point group too. Wavenumbers are harmonic unless they're called anharmonic, and are for each element's commonest isotope. Whether a mode shows in infrared absorption or Raman scattering isn't calculated. A light atom's force constants and own wavenumbers are with every other atom held, along its three principal axes, and aren't lines of a spectrum. Its quartiles are those of the wavenumbers among which its kinetic energy along that axis is shared once all atoms move. Inside the host's bands these are rough, since they rest mostly on the perfect crystal's force constants, and are no sharp lines. A small v is a vacancy.", "notes": ["PBEsol has no values, as by our test it relaxed to another structure, or put the unpaired electrons elsewhere."], "structure_in_r²SCAN": {"shape": "One C lies on a 3-fold site of B, with 1 C at 1.40 Å and 2 N at 1.42 Å. One C lies on a 3-fold site of N, with 1 C at 1.40 Å and 2 B at 1.48 Å. Those two atoms are 1.40 Å apart.", "point_group": "C2v", "atoms_Å": {"C#1": "0.000 0.000 0.000", "C#2": "1.218 -0.699 0.001", "N#3": "-1.231 -0.702 0.004", "N#4": "-0.004 1.421 0.003", "B#5": "2.513 0.008 0.003", "B#6": "1.254 -2.175 0.003"}, "largest_force_left_eV/Å": 0.009}, "electrons_in_r²SCAN": {"net_spin_μB": 1, "moments_in_the_atoms'_spheres_μB": {"C#1": 0.32}, "least_gap_within_one_spin_at_the_k_point_eV": 0.75, "energies_of_other_net_spins_above_it_unrelaxed_eV": {"3 μB": 4.06}}, "top_of_the_host's_phonon_bands_in_r²SCAN": "1541 cm⁻¹, from the force constants of a perfect cell of 168 sites. Those lack the long-range field of the longest longitudinal optical waves, which may lie higher, or in a gap. Without that field a gap among the optical bands can also close, and a mode in it then isn't listed.", "local_modes": "In r²SCAN none was found about C#2 and C#1, whose motion is shared among the host's own modes, or only weakly localised.", "light_atoms_in_r²SCAN": [{"atom": "C#2", "neighbours_Å": {"C#1": 1.404, "B#5": 1.476, "B#6": 1.477}, "principal_axes": [{"axis": "-0.62 -0.78 0.00", "force_constant_eV/Å²": 60.7, "own_wavenumber_cm⁻¹": 1173, "quartiles_cm⁻¹": [710, 1280, 1440]}, {"axis": "-0.78 0.62 0.00", "force_constant_eV/Å²": 59.4, "own_wavenumber_cm⁻¹": 1161, "quartiles_cm⁻¹": [680, 1090, 1440]}, {"axis": "0.00 0.00 1.00", "force_constant_eV/Å²": 7.43, "own_wavenumber_cm⁻¹": 410, "quartiles_cm⁻¹": [230, 320, 410]}]}, {"atom": "C#1", "neighbours_Å": {"C#2": 1.404, "N#3": 1.417, "N#4": 1.421}, "principal_axes": [{"axis": "-0.88 0.47 0.00", "force_constant_eV/Å²": 62.6, "own_wavenumber_cm⁻¹": 1191, "quartiles_cm⁻¹": [700, 1310, 1440]}, {"axis": "0.47 0.88 0.00", "force_constant_eV/Å²": 50.1, "own_wavenumber_cm⁻¹": 1066, "quartiles_cm⁻¹": [680, 1230, 1240]}, {"axis": "0.00 0.00 1.00", "force_constant_eV/Å²": 4.76, "own_wavenumber_cm⁻¹": 329, "quartiles_cm⁻¹": [160, 300, 410]}]}], "own_wavenumber_of_C#1_along_its_stiffest_axis": {"by_method_cm⁻¹": {"r²SCAN": 1191, "HSE06": 1203, "RPBE": 1194}, "methods'_range_as_%_of_their_mean": 1.0}, "bonds_by_method_Å": {"C#1–C#2": {"r²SCAN": 1.404, "HSE06": 1.404, "RPBE": 1.4}}, "host_crystal": {"primitive_cell_Å": ["2.5040 0.0000 0.0000", "-1.2520 2.1685 0.0000", "0.0000 0.0000 6.6610"], "supercell_matrices": {"96 sites": [[3, 0, 1], [-3, 0, 1], [-2, -4, -1]]}}, "run_times": ["r²SCAN relaxation, force constants and local modes, in VASP, in the small cell (96 atoms): 2,577 s on 16 vCPUs (AMD EPYC).", "HSE06 relaxation and displacements, in VASP, in the small cell (96 atoms): 1,049 s on 32 vCPUs (AMD EPYC).", "PBEsol relaxation and displacements, in VASP, in the small cell (96 atoms): 966 s on 16 vCPUs (AMD EPYC).", "RPBE relaxation and displacements, in VASP, in the small cell (96 atoms): 417 s on 16 vCPUs (AMD EPYC).", "r²SCAN single point at another spin, in VASP, in the small cell (96 atoms): 97 s on 16 vCPUs (AMD EPYC)."]}